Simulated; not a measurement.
{"formula": "Y3ScO6", "space_group": "R-3", "property": "core-level binding energy in X-ray photoemission", "of": {"line": "Sc 2p3/2"}, "method": {"name": "HSE06 without the valence electrons' spin–orbit coupling, with a core electron taken out of one atom in a supercell of 40 atoms, and the valence electrons relaxed (ΔSCF)", "program": "dft", "known_error": "In our tests without moments, this calculation in HSE06 missed 25 measured lines of B to Ti by 0.45 eV on average, mostly on the low side."}, "notes": ["The hole leaves the supercell charged. The DFT code adds 0.65 eV for its periodic images, with the electrons' permittivity of 3.8 to 3.9 that it gives in r²SCAN.", "Counted from the valence band's top, an energy tells as much of that top as of the atom's charge, and a spectrum that is counted from the Fermi level would lie higher.", "The sites of Sc are numbered as the structure lists them, and a value without a site is the mean over its atoms.", "The energies are the calculation's own, with no measured line to set their scale. In the supercell, the DFT code's search for a lower state of the electrons was off. Satellites, vibrations and surfaces are left out.", "The remaining notes are on the crystal's structure and ground state.", "The gap in r²SCAN is typically 20 to 30% too narrow, by our tests."], "structure": {"cell": {"a": 9.444, "c": 10.956}, "sites": [["Y", "18f", 0.0412, 0.267, 0.2058], ["Sc", "3a", 0, 0, 0], ["Sc", "3b", 0, 0, 0.5], ["O", "18f", 0.0278, 0.1856, 0.8797], ["O", "18f", 0.0274, 0.2092, 0.4033]], "relaxed_in": "r²SCAN", "starting_structure": "a calculated one from the Materials Cloud three-dimensional crystals database, as copied in the data set Massive Atomic Diversity"}, "values": {"binding_energy_from_the_valence_band_top_eV": 397.45, "binding_energy_from_the_valence_band_top_by_site_eV": {"Sc1": 397.23, "Sc2": 397.67}, "counted_from": "the valence band's top"}, "ground_state": {"method": "r²SCAN", "program": "dft", "energy_above_hull_meV_per_atom": 0, "magnetic_order": "none"}, "notes_on_the_results": {"notes": ["The same calculation in plain r²SCAN gives a mean of 400.47 eV. Part of that difference is the core's own, and alike in all of the element's crystals."]}, "run_times": {"this_property": ["HSE06 single point (20 atoms, 18 k-points): 13 s on 16 vCPUs (AMD EPYC).", "r²SCAN DFPT permittivity and Born charges with their ground state (20 atoms, 54 k-points, 54-point k-mesh for the density and further k-points of its own for the field's response): 11 s on 16 vCPUs (AMD EPYC).", "pydefect, image-charge correction: 1 s on 4 vCPUs (Intel Xeon).", "HSE06 ΔSCF core-level binding energy from a ground state and a spin-polarised core-hole run, 2 runs (40 atoms, 9 k-points): 3.5 to 4.6 min each on 16 vCPUs (AMD EPYC).", "r²SCAN single point (20 atoms, 18 k-points): 7 s on 4 vCPUs (AMD EPYC).", "r²SCAN ΔSCF core-level binding energy from a ground state and a spin-polarised core-hole run, 2 runs (40 atoms, 9 k-points): 20 to 21 s each on 16 vCPUs (AMD EPYC).", "Together these used 2.5 vCPU-hours."]}}